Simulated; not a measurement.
{"material": "ScNi on BeTe(001)", "family": "metallic compounds on III–V and II–VI semiconductors", "design": {"semiconductor": "BeTe", "face": "(001)", "contact": "ScNi"}, "name": "ScNi on BeTe(001)", "semiconductor": "BeTe", "semiconductor_face": "(001)", "contact": "ScNi", "contact_structure": "relaxed from COD 1523178", "contact_space_group": "Pm-3m", "spin": "none, so any magnetic order is left out", "terminating_element": null, "segregated_element": null, "method": "Periodic cells of alternating semiconductor and contact, each with two interfaces and its own orientation of the contact, which takes the strain. The learned potential PET-MAD chose each cell's endings and arrangement. Our DFT code then relaxed all but the semiconductor's middle in r²SCAN (PAW, 480 eV). A barrier joins r²SCAN's Fermi level to the bulk's HSE06 band edges through the electrostatic potential in that middle, with spin–orbit coupling in the valence edge. It and the interface energy are means of the cell's two interfaces. The interface energy is against the bulk semiconductor and the strained contact, whose strain energy is the learned potential's, at the chemical potentials given, which are in the middle of any range that is left free, and against the pure element for any added atoms. That with no reservoir has each cell at the potentials that favour it least, of those that the two crystals allow. A relaxation has settled once its forces are under 0.12 eV/Å and the next step promises under 0.03 eV, or once they are under 0.35 eV/Å and two steps have gained under 0.03 eV.", "check_against_measurements": {"summary": "This method failed its comparison with measurements on such contacts. Against 47 published barriers of cleanly laid contacts on III–V crystals, nearly all pure metals and two on an antimony-covered face, it was 0.30 eV off (root mean square), and 0.19 eV too low on average. The difference between two contacts on one crystal was 0.22 eV off, which is worse than the 0.17 eV of predicting none, though the difference between two semiconductors under one metal did beat that. These compounds, the ordered alloys and interface energies are unchecked. So these values are this method's, and aren't known to be a real contact's.", "properties": {}}, "notes": ["every interface is clean and at 0 K; the search lets the outer 3 to 4 Å of each crystal mix, which for a reactive metal can take up most or all of the contact, as that may be only 11 Å thick", "the search is short and can miss the lowest arrangement, and the barriers have no image lowering or band bending", "the k-mesh is shifted to leave out the zone's centre, so states at a band's very edge aren't sampled; a negative barrier means that the Fermi level lies in the band, and its size is rough", "VASP supplied the band edges' small steps from the k-mesh to the true extrema, and the spin–orbit shift", "the comparison with measurements above has no II–VI crystal; in a separate one, electron barriers on ZnS, ZnTe and CdTe were nearly 0.4 eV too low"], "caution": "Some of these results are doubtful; see the notes after them.", "electron_barrier_eV": 1.43, "hole_barrier_eV": 0.98, "hse06_band_gap_eV": 2.41, "interface_energy_J_per_m2": -0.09, "interface_energy_with_no_reservoir_J_per_m2": 0.41, "values_are": "means over the cells", "cells_without_a_result": 0, "barrier_standard_error_eV": 0.13, "barrier_standard_error_is": "from these cells' scatter", "chemical_potentials_against_the_elements_eV": {"Be": -0.47, "Te": -0.47, "Sc": -0.49, "Ni": -0.49}, "cells": [{"contact_face": "(100)", "contact_strains_percent": [0.5, 0.5], "area_angstrom2": 80.1, "formula": "Be40Ni32Sc38Te46", "electron_barrier_eV": 1.3, "hole_barrier_eV": 1.11, "interface_energy_J_per_m2": -0.13, "rough_electron_barriers_at_the_semiconductors_upper_and_lower_faces_from_the_field_in_its_middle_eV": [1.37, 1.23], "k_mesh": [4, 4, 1], "largest_force_eV_per_angstrom": 0.074, "relaxation_settled": true, "thickest_mixed_layer_angstrom": 3.2, "contact_atoms": 70, "contact_atoms_over_3.6_angstrom_from_the_semiconductors": 45, "structure_from_the_learned_potential": {"lattice_angstrom": [[4.002, 8.005, 0.0], [-8.005, 4.002, 0.0], [-4.692, -1.579, 39.72]], "species": ["Sc", "Sc", "Sc", "Sc", "Sc", "Sc", "Sc", "Sc", "Ni", "Ni", "Ni", "Ni", "Ni", "Ni", "Ni", "Ni", "Te", "Sc", "Sc", "Sc", "Sc", "Sc", "Sc", "Sc", "Te", "Te", "Te", "Te", "Te", "Be", "Be", "Be", "Be", "Be", "Te", "Te", "Te", "Te", "Te", "Be", "Be", "Be", "Be", "Be", "Te", "Te", "Te", "Te", "Te", "Be", "Be", "Be", "Be", "Be", "Te", "Te", "Te", "Te", "Te", "Be", "Be", "Be", "Be", "Be", "Te", "Te", "Te", "Te", "Te", "Be", "Be", "Be", "Be", "Be", "Te", "Te", "Te", "Te", "Te", "Be", "Be", "Be", "Be", "Be", "Te", "Te", "Te", "Te", "Te", "Be", "Be", "Be", "Be", "Be", "Te", "Te", "Te", "Te", "Te", "Be", "Be", "Be", "Be", "Sc", "Te", "Te", "Te", "Te", "Te", "Sc", "Sc", "Sc", "Sc", "Sc", "Sc", "Ni", "Be", "Ni", "Ni", "Ni", "Ni", "Ni", "Ni", "Ni", "Sc", "Sc", "Sc", "Sc", "Sc", "Sc", "Sc", "Sc", "Ni", "Ni", "Ni", "Ni", "Ni", "Ni", "Ni", "Ni", "Sc", "Sc", "Sc", "Sc", "Sc", "Sc", "Sc", "Sc", "Ni", "Ni", "Ni", "Ni", "Ni", "Ni", "Ni", "Ni"], "cartesian_positions_angstrom": [[-3.89, 3.543, -17.078], [1.004, 8.433, -16.968], [-4.991, 6.45, -16.926], [2.077, 5.499, -16.862], [-0.958, 4.454, -16.757], [-1.951, 7.494, -16.627], [-3.027, 10.539, -16.64], [-0.01, 1.508, -16.522], [-0.674, 9.72, -15.626], [-5.769, 4.517, -15.395], [1.206, 3.673, -15.359], [-3.068, 5.337, -15.342], [-2.271, 2.403, -15.33], [0.056, 6.275, -15.226], [2.583, 7.572, -15.199], [-4.197, 8.048, -15.173], [-2.394, 9.305, -13.943], [-5.458, 6.371, -13.687], [-0.683, 3.687, -13.728], [2.191, 5.535, -13.688], [0.629, 8.403, -13.714], [-4.056, 3.563, -13.713], [-7.673, 3.966, -13.528], [-2.15, 6.541, -13.441], [0.016, 6.009, -11.542], [0.09, 2.004, -11.432], [-3.952, 5.795, -11.292], [0.082, 9.958, -11.268], [-4.173, 10.063, -11.227], [-2.026, 9.978, -9.967], [-1.932, 5.985, -9.913], [-5.997, 6.006, -9.892], [-1.956, 2.007, -9.883], [1.938, 6.064, -9.803], [-1.998, 7.992, -8.532], [-6.011, 3.982, -8.523], [-1.94, 4.002, -8.5], [1.984, 4.004, -8.499], [1.98, 8.046, -8.446], [-3.998, 4.008, -7.101], [-3.999, 7.996, -7.09], [-3.995, 11.995, -7.064], [-0.025, 8.029, -7.053], [0.018, 3.995, -7.04], [-0.005, 10.025, -5.665], [-4.001, 5.999, -5.679], [-3.998, 9.994, -5.672], [0.003, 1.99, -5.659], [0.003, 6.011, -5.664], [2.001, 6.004, -4.245], [-2.001, 2.001, -4.245], [-2.001, 6.004, -4.245], [-2.001, 10.006, -4.245], [-6.004, 6.004, -4.245], [2.001, 8.005, -2.83], [-2.001, 4.002, -2.83], [-2.001, 8.005, -2.83], [-6.004, 4.002, -2.83], [-6.004, 8.005, -2.83], [-4.002, 8.005, -1.415], [0.0, 0.0, -1.415], [0.0, 4.002, -1.415], [0.0, 8.005, -1.415], [-4.002, 4.002, -1.415], [-4.002, 10.006, 0.0], [0.0, 2.001, 0.0], [0.0, 6.004, 0.0], [0.0, 10.006, 0.0], [-4.002, 6.004, 0.0], [-2.001, 6.004, 1.415], [-2.001, 10.006, 1.415], [-6.004, 6.004, 1.415], [2.001, 6.004, 1.415], [-2.001, 2.001, 1.415], [-2.001, 8.005, 2.83], [-6.004, 4.002, 2.83], [-6.004, 8.005, 2.83], [2.001, 8.005, 2.83], [-2.001, 4.002, 2.83], [0.0, 4.002, 4.245], [0.0, 8.005, 4.245], [-4.002, 4.002, 4.245], [-4.002, 8.005, 4.245], [4.002, 8.005, 4.245], [-0.014, 5.989, 5.681], [0.014, 10.001, 5.656], [-3.957, 6.01, 5.664], [-4.007, 9.989, 5.66], [-0.035, 2.025, 5.676], [-5.983, 6.079, 6.978], [-1.981, 9.912, 7.024], [1.988, 6.0, 7.059], [-2.036, 2.097, 7.139], [-1.985, 5.926, 7.161], [-6.067, 4.0, 8.252], [1.907, 8.011, 8.487], [-5.933, 8.015, 8.499], [-1.929, 7.979, 8.594], [-2.126, 4.008, 8.664], [3.961, 8.043, 9.66], [-0.003, 3.952, 9.786], [-3.927, 8.158, 9.933], [0.052, 7.861, 10.066], [-5.319, 4.14, 10.9], [0.158, 1.905, 11.162], [-3.735, 10.254, 11.272], [0.256, 5.729, 11.452], [-3.946, 6.493, 11.77], [0.175, 9.787, 11.844], [-2.494, 4.218, 13.462], [-1.436, 0.81, 13.523], [-0.726, 7.428, 13.609], [2.544, 5.326, 13.508], [-6.438, 6.169, 13.709], [-2.079, 10.669, 13.761], [0.12, 4.821, 14.047], [-3.588, 6.896, 14.189], [-3.619, 1.855, 14.875], [-4.64, 4.736, 15.072], [-0.736, 2.779, 15.072], [1.421, 7.05, 15.097], [-2.558, 8.648, 15.21], [-7.548, 4.214, 15.238], [-1.87, 5.938, 15.321], [0.421, 4.92, 16.528], [-4.536, 9.987, 16.48], [-2.654, 3.853, 16.622], [-1.703, 0.936, 16.668], [-0.626, 7.908, 16.728], [-3.803, 6.904, 16.71], [-5.579, 2.876, 16.719], [-6.67, 5.941, 16.801], [-1.698, 5.889, 18.16], [-0.651, 2.94, 18.25], [-5.685, 7.98, 18.286], [-4.663, 4.846, 18.302], [-3.647, 1.918, 18.392], [1.404, 6.872, 18.174], [-7.627, 3.936, 18.193], [-2.668, 8.858, 18.209], [-2.64, 3.913, 19.785], [-1.621, 0.897, 19.77], [-6.633, 5.954, 19.875], [-5.689, 2.871, 19.825], [-0.625, 7.892, 19.861], [0.328, 4.926, 19.788], [-4.652, 9.921, 19.651], [-3.653, 6.903, 19.754], [-1.596, 5.941, 21.373], [-0.581, 2.935, 21.389], [-5.748, 7.957, 21.386], [-4.71, 4.824, 21.311], [-3.681, 1.907, 21.343], [1.24, 6.854, 21.386], [-7.564, 4.021, 21.32], [-2.582, 8.826, 21.296]]}, "structure_relaxed_in_r2scan": {"lattice_angstrom": [[4.002, 8.005, 0.0], [-8.005, 4.002, 0.0], [-4.725, -1.59, 39.717]], "species": ["Sc", "Sc", "Sc", "Sc", "Sc", "Sc", "Sc", "Sc", "Ni", "Ni", "Ni", "Ni", "Ni", "Ni", "Ni", "Ni", "Te", "Sc", "Sc", "Sc", "Sc", "Sc", "Sc", "Sc", "Te", "Te", "Te", "Te", "Te", "Be", "Be", "Be", "Be", "Be", "Te", "Te", "Te", "Te", "Te", "Be", "Be", "Be", "Be", "Be", "Te", "Te", "Te", "Te", "Te", "Be", "Be", "Be", "Be", "Be", "Te", "Te", "Te", "Te", "Te", "Be", "Be", "Be", "Be", "Be", "Te", "Te", "Te", "Te", "Te", "Be", "Be", "Be", "Be", "Be", "Te", "Te", "Te", "Te", "Te", "Be", "Be", "Be", "Be", "Be", "Te", "Te", "Te", "Te", "Te", "Be", "Be", "Be", "Be", "Be", "Te", "Te", "Te", "Te", "Te", "Be", "Be", "Be", "Be", "Sc", "Te", "Te", "Te", "Te", "Te", "Sc", "Sc", "Sc", "Sc", "Sc", "Sc", "Ni", "Be", "Ni", "Ni", "Ni", "Ni", "Ni", "Ni", "Ni", "Sc", "Sc", "Sc", "Sc", "Sc", "Sc", "Sc", "Sc", "Ni", "Ni", "Ni", "Ni", "Ni", "Ni", "Ni", "Ni", "Sc", "Sc", "Sc", "Sc", "Sc", "Sc", "Sc", "Sc", "Ni", "Ni", "Ni", "Ni", "Ni", "Ni", "Ni", "Ni"], "cartesian_positions_angstrom": [[-3.879, 3.539, -17.028], [1.009, 8.474, -16.915], [-4.927, 6.451, -16.892], [2.092, 5.494, -16.827], [-0.924, 4.431, -16.766], [-1.912, 7.497, -16.595], [-3.037, 10.552, -16.632], [0.012, 1.509, -16.514], [-0.708, 9.756, -15.628], [-5.749, 4.518, -15.39], [1.249, 3.654, -15.375], [-2.958, 5.289, -15.305], [-2.272, 2.408, -15.296], [0.023, 6.24, -15.203], [2.571, 7.587, -15.215], [-4.161, 7.98, -15.11], [-2.407, 9.314, -13.935], [-5.448, 6.366, -13.684], [-0.651, 3.676, -13.772], [2.229, 5.526, -13.741], [0.596, 8.393, -13.738], [-4.078, 3.546, -13.711], [-7.678, 3.993, -13.57], [-2.135, 6.551, -13.434], [0.003, 5.994, -11.52], [0.075, 2.017, -11.43], [-3.974, 5.806, -11.286], [0.065, 9.953, -11.26], [-4.19, 10.078, -11.224], [-2.039, 9.995, -9.965], [-1.943, 5.985, -9.925], [-6.016, 6.004, -9.904], [-1.961, 2.009, -9.902], [1.926, 6.061, -9.817], [-2.014, 7.997, -8.527], [-6.02, 3.99, -8.507], [-1.952, 4.005, -8.493], [1.978, 4.004, -8.491], [1.969, 8.045, -8.441], [-4.002, 4.009, -7.104], [-4.007, 7.999, -7.095], [-4.005, 11.997, -7.069], [-0.032, 8.032, -7.063], [0.009, 3.997, -7.05], [-0.009, 10.026, -5.658], [-4.003, 6.003, -5.672], [-4.0, 9.995, -5.663], [0.001, 1.994, -5.65], [-0.001, 6.014, -5.656], [2.001, 6.004, -4.245], [-2.001, 2.001, -4.245], [-2.001, 6.004, -4.245], [-2.001, 10.006, -4.245], [-6.004, 6.004, -4.245], [2.001, 8.005, -2.83], [-2.001, 4.002, -2.83], [-2.001, 8.005, -2.83], [-6.004, 4.002, -2.83], [-6.004, 8.005, -2.83], [-4.002, 8.005, -1.415], [0.0, 0.0, -1.415], [0.0, 4.002, -1.415], [0.0, 8.005, -1.415], [-4.002, 4.002, -1.415], [-4.002, 10.006, 0.0], [0.0, 2.001, 0.0], [0.0, 6.004, 0.0], [0.0, 10.006, 0.0], [-4.002, 6.004, 0.0], [-2.001, 6.004, 1.415], [-2.001, 10.006, 1.415], [-6.004, 6.004, 1.415], [2.001, 6.004, 1.415], [-2.001, 2.001, 1.415], [-2.001, 8.005, 2.83], [-6.004, 4.002, 2.83], [-6.004, 8.005, 2.83], [2.001, 8.005, 2.83], [-2.001, 4.002, 2.83], [0.0, 4.002, 4.245], [0.0, 8.005, 4.245], [-4.002, 4.002, 4.245], [-4.002, 8.005, 4.245], [4.002, 8.005, 4.245], [-0.005, 5.998, 5.667], [0.015, 10.002, 5.649], [-3.958, 6.011, 5.658], [-4.002, 9.989, 5.652], [-0.018, 2.021, 5.659], [-5.98, 6.065, 7.002], [-1.979, 9.925, 7.039], [1.998, 6.0, 7.066], [-2.018, 2.082, 7.127], [-1.974, 5.935, 7.152], [-6.056, 3.997, 8.273], [1.922, 8.012, 8.487], [-5.918, 8.017, 8.494], [-1.919, 7.981, 8.574], [-2.075, 4.005, 8.608], [3.969, 8.045, 9.674], [0.018, 3.953, 9.787], [-3.904, 8.16, 9.929], [0.059, 7.885, 10.076], [-5.399, 4.164, 11.0], [0.148, 1.93, 11.166], [-3.752, 10.236, 11.265], [0.246, 5.746, 11.44], [-3.945, 6.49, 11.769], [0.144, 9.796, 11.845], [-2.581, 4.245, 13.478], [-1.447, 0.904, 13.516], [-0.705, 7.425, 13.637], [2.492, 5.386, 13.488], [-6.403, 6.162, 13.731], [-2.136, 10.668, 13.774], [0.063, 4.794, 14.008], [-3.57, 6.933, 14.174], [-3.645, 1.882, 14.902], [-4.666, 4.728, 15.065], [-0.729, 2.784, 15.05], [1.482, 7.101, 15.076], [-2.536, 8.616, 15.246], [-7.598, 4.201, 15.223], [-1.906, 5.925, 15.313], [0.4, 4.916, 16.467], [-4.549, 9.965, 16.493], [-2.682, 3.837, 16.618], [-1.68, 0.946, 16.662], [-0.601, 7.885, 16.7], [-3.798, 6.893, 16.71], [-5.606, 2.855, 16.694], [-6.663, 5.918, 16.789], [-1.7, 5.868, 18.16], [-0.644, 2.959, 18.238], [-5.705, 7.965, 18.309], [-4.663, 4.839, 18.284], [-3.644, 1.902, 18.366], [1.417, 6.882, 18.166], [-7.625, 3.926, 18.215], [-2.645, 8.848, 18.202], [-2.637, 3.895, 19.797], [-1.629, 0.892, 19.778], [-6.642, 5.949, 19.875], [-5.658, 2.873, 19.814], [-0.63, 7.887, 19.847], [0.324, 4.942, 19.769], [-4.648, 9.909, 19.682], [-3.666, 6.894, 19.779], [-1.64, 5.934, 21.357], [-0.59, 2.944, 21.377], [-5.767, 7.96, 21.362], [-4.686, 4.84, 21.335], [-3.671, 1.87, 21.395], [1.226, 6.867, 21.415], [-7.565, 3.983, 21.316], [-2.588, 8.836, 21.307]]}}, {"contact_face": "(110)", "contact_strains_percent": [0.5, -5.2], "area_angstrom2": 80.1, "formula": "Be40Ni36Sc39Te46", "electron_barrier_eV": 1.56, "hole_barrier_eV": 0.85, "interface_energy_J_per_m2": -0.05, "rough_electron_barriers_at_the_semiconductors_upper_and_lower_faces_from_the_field_in_its_middle_eV": [1.51, 1.62], "k_mesh": [4, 4, 1], "largest_force_eV_per_angstrom": 0.083, "relaxation_settled": true, "thickest_mixed_layer_angstrom": 2.9, "contact_atoms": 75, "contact_atoms_over_3.6_angstrom_from_the_semiconductors": 39, "structure_from_the_learned_potential": {"lattice_angstrom": [[4.002, 8.005, 0.0], [-8.005, 4.002, 0.0], [-3.098, 2.463, 39.591]], "species": ["Sc", "Sc", "Ni", "Ni", "Ni", "Sc", "Sc", "Sc", "Ni", "Ni", "Sc", "Ni", "Be", "Ni", "Ni", "Ni", "Ni", "Sc", "Ni", "Sc", "Ni", "Sc", "Sc", "Te", "Sc", "Sc", "Sc", "Te", "Te", "Te", "Te", "Te", "Be", "Be", "Be", "Be", "Te", "Te", "Te", "Te", "Te", "Be", "Be", "Be", "Be", "Be", "Te", "Te", "Te", "Te", "Te", "Be", "Be", "Be", "Be", "Be", "Te", "Te", "Te", "Te", "Te", "Be", "Be", "Be", "Be", "Be", "Te", "Te", "Te", "Te", "Te", "Be", "Be", "Be", "Be", "Be", "Te", "Te", "Te", "Te", "Te", "Be", "Be", "Be", "Be", "Be", "Te", "Te", "Te", "Te", "Te", "Be", "Be", "Be", "Be", "Be", "Te", "Te", "Te", "Te", "Te", "Be", "Be", "Be", "Be", "Te", "Te", "Te", "Te", "Te", "Sc", "Sc", "Ni", "Sc", "Sc", "Sc", "Sc", "Ni", "Ni", "Sc", "Sc", "Ni", "Ni", "Ni", "Be", "Ni", "Ni", "Ni", "Ni", "Ni", "Sc", "Sc", "Ni", "Sc", "Sc", "Sc", "Sc", "Ni", "Ni", "Ni", "Ni", "Ni", "Ni", "Sc", "Sc", "Sc", "Sc", "Sc", "Sc", "Ni", "Ni", "Ni", "Ni", "Ni", "Ni", "Sc", "Sc", "Sc", "Sc", "Sc", "Sc"], "cartesian_positions_angstrom": [[-0.994, 9.495, -16.668], [-0.38, 3.972, -16.62], [-3.264, 7.998, -16.587], [-0.761, 6.756, -16.574], [-0.001, 1.351, -16.461], [-5.702, 6.541, -16.518], [-3.701, 10.716, -16.509], [1.604, 7.95, -16.524], [-2.776, 2.733, -16.212], [1.922, 5.273, -16.338], [-3.014, 5.396, -16.085], [-5.382, 4.016, -15.944], [-1.864, 7.702, -14.886], [-1.566, 1.404, -14.557], [-2.287, 9.825, -14.47], [0.067, 8.583, -14.45], [1.043, 3.339, -14.408], [-4.501, 8.408, -14.384], [2.763, 6.952, -14.354], [0.333, 6.032, -14.278], [-4.951, 5.838, -14.008], [-7.155, 4.619, -13.884], [-4.162, 3.152, -13.766], [-1.431, 3.8, -13.898], [1.734, 8.391, -12.361], [-1.86, 8.338, -12.126], [1.716, 3.77, -11.957], [-4.316, 10.072, -11.869], [-4.016, 5.972, -11.586], [-0.046, 6.057, -11.264], [-4.034, 2.21, -11.042], [0.008, 1.78, -11.059], [2.007, 6.07, -9.886], [-2.09, 5.963, -9.827], [-5.908, 5.843, -9.738], [-2.038, 1.997, -9.698], [-2.062, 8.032, -8.662], [-5.971, 8.01, -8.554], [-2.009, 4.014, -8.419], [-5.966, 3.893, -8.455], [2.015, 7.968, -8.413], [-0.098, 7.976, -7.132], [-3.939, 7.998, -7.117], [0.013, 4.021, -7.062], [-7.914, 4.014, -7.043], [-4.058, 4.01, -7.015], [-0.004, 9.972, -5.671], [-4.0, 6.025, -5.658], [-3.995, 9.99, -5.675], [0.004, 2.019, -5.662], [-0.005, 6.009, -5.674], [2.001, 6.004, -4.245], [-2.001, 2.001, -4.245], [-2.001, 6.004, -4.245], [-2.001, 10.006, -4.245], [-6.004, 6.004, -4.245], [2.001, 8.005, -2.83], [-2.001, 4.002, -2.83], [-2.001, 8.005, -2.83], [-6.004, 4.002, -2.83], [-6.004, 8.005, -2.83], [-4.002, 8.005, -1.415], [0.0, 0.0, -1.415], [0.0, 4.002, -1.415], [0.0, 8.005, -1.415], [-4.002, 4.002, -1.415], [-4.002, 10.006, 0.0], [0.0, 2.001, 0.0], [0.0, 6.004, 0.0], [0.0, 10.006, 0.0], [-4.002, 6.004, 0.0], [-2.001, 6.004, 1.415], [-2.001, 10.006, 1.415], [-6.004, 6.004, 1.415], [2.001, 6.004, 1.415], [-2.001, 2.001, 1.415], [-2.001, 8.005, 2.83], [-6.004, 4.002, 2.83], [-6.004, 8.005, 2.83], [2.001, 8.005, 2.83], [-2.001, 4.002, 2.83], [0.0, 4.002, 4.245], [0.0, 8.005, 4.245], [-4.002, 4.002, 4.245], [-4.002, 8.005, 4.245], [4.002, 8.005, 4.245], [0.001, 6.014, 5.671], [0.003, 10.002, 5.692], [-3.986, 5.995, 5.661], [-3.996, 9.999, 5.66], [-0.025, 2.006, 5.652], [-6.017, 6.003, 6.991], [-1.992, 6.054, 7.09], [2.014, 6.095, 7.075], [-2.013, 9.972, 7.09], [-1.993, 1.891, 7.121], [1.965, 3.992, 8.399], [-6.075, 4.036, 8.443], [-2.002, 4.014, 8.504], [-1.971, 7.99, 8.554], [1.947, 7.981, 8.586], [-4.048, 8.037, 9.708], [-4.112, 4.08, 9.756], [0.052, 3.916, 9.843], [-0.046, -0.006, 9.86], [-4.013, 2.057, 11.091], [0.233, 5.793, 11.348], [-4.181, 6.12, 11.272], [-3.885, 9.956, 11.366], [-0.033, 1.966, 11.516], [-1.745, 7.901, 11.678], [-2.113, 4.045, 11.853], [2.168, 5.886, 12.997], [1.876, 3.435, 13.52], [-1.39, 10.548, 13.78], [3.903, 7.872, 13.791], [1.268, 9.456, 13.645], [-0.525, 2.617, 14.167], [-3.598, 9.075, 13.914], [-0.481, 5.353, 14.195], [-3.326, 6.384, 14.121], [-1.045, 7.932, 14.266], [-2.901, 3.887, 14.325], [-5.659, 5.059, 14.379], [1.313, 7.139, 14.386], [2.446, 8.479, 15.859], [-2.846, 11.09, 15.953], [-0.073, 9.831, 15.998], [-4.86, 7.099, 16.096], [0.544, 4.384, 16.312], [0.863, 1.753, 16.291], [-2.509, 8.526, 16.277], [-2.1, 5.791, 16.357], [-1.754, 3.108, 16.413], [-4.47, 4.405, 16.439], [-5.238, 9.706, 15.94], [0.178, 7.22, 16.606], [-5.895, 5.103, 18.747], [-3.813, 9.14, 18.549], [-0.404, 2.389, 18.731], [1.521, 6.452, 18.69], [-3.154, 3.816, 18.758], [-1.195, 7.772, 18.701], [3.803, 7.729, 18.309], [1.895, 3.808, 18.482], [1.219, 9.204, 18.578], [-0.804, 5.068, 18.652], [-1.487, 10.442, 18.481], [-3.506, 6.462, 18.57], [-2.854, 11.151, 20.61], [-4.826, 7.183, 20.864], [2.575, 8.457, 20.642], [0.608, 4.508, 20.834], [-0.144, 9.836, 20.72], [-2.17, 5.778, 20.795], [2.87, 5.794, 20.794], [0.907, 1.938, 21.006], [0.184, 7.164, 20.9], [-1.796, 3.092, 20.926], [-2.471, 8.491, 20.83], [-4.545, 4.432, 20.898]]}, "structure_relaxed_in_r2scan": {"lattice_angstrom": [[4.002, 8.005, 0.0], [-8.005, 4.002, 0.0], [-3.09, 2.486, 39.659]], "species": ["Sc", "Sc", "Ni", "Ni", "Ni", "Sc", "Sc", "Sc", "Ni", "Ni", "Sc", "Ni", "Be", "Ni", "Ni", "Ni", "Ni", "Sc", "Ni", "Sc", "Ni", "Sc", "Sc", "Te", "Sc", "Sc", "Sc", "Te", "Te", "Te", "Te", "Te", "Be", "Be", "Be", "Be", "Te", "Te", "Te", "Te", "Te", "Be", "Be", "Be", "Be", "Be", "Te", "Te", "Te", "Te", "Te", "Be", "Be", "Be", "Be", "Be", "Te", "Te", "Te", "Te", "Te", "Be", "Be", "Be", "Be", "Be", "Te", "Te", "Te", "Te", "Te", "Be", "Be", "Be", "Be", "Be", "Te", "Te", "Te", "Te", "Te", "Be", "Be", "Be", "Be", "Be", "Te", "Te", "Te", "Te", "Te", "Be", "Be", "Be", "Be", "Be", "Te", "Te", "Te", "Te", "Te", "Be", "Be", "Be", "Be", "Te", "Te", "Te", "Te", "Te", "Sc", "Sc", "Ni", "Sc", "Sc", "Sc", "Sc", "Ni", "Ni", "Sc", "Sc", "Ni", "Ni", "Ni", "Be", "Ni", "Ni", "Ni", "Ni", "Ni", "Sc", "Sc", "Ni", "Sc", "Sc", "Sc", "Sc", "Ni", "Ni", "Ni", "Ni", "Ni", "Ni", "Sc", "Sc", "Sc", "Sc", "Sc", "Sc", "Ni", "Ni", "Ni", "Ni", "Ni", "Ni", "Sc", "Sc", "Sc", "Sc", "Sc", "Sc"], "cartesian_positions_angstrom": [[-1.016, 9.483, -16.631], [-0.364, 3.974, -16.611], [-3.29, 8.021, -16.643], [-0.74, 6.762, -16.603], [0.018, 1.365, -16.456], [-5.7, 6.537, -16.516], [-3.707, 10.713, -16.529], [1.608, 7.962, -16.515], [-2.767, 2.75, -16.288], [1.942, 5.277, -16.375], [-3.002, 5.402, -16.104], [-5.379, 4.021, -15.919], [-1.882, 7.706, -14.886], [-1.572, 1.421, -14.576], [-2.329, 9.838, -14.435], [0.065, 8.538, -14.439], [1.033, 3.32, -14.421], [-4.51, 8.374, -14.395], [2.78, 6.937, -14.358], [0.361, 6.012, -14.284], [-4.95, 5.829, -13.983], [-7.159, 4.647, -13.907], [-4.152, 3.097, -13.803], [-1.439, 3.822, -13.904], [1.711, 8.401, -12.402], [-1.845, 8.332, -12.202], [1.707, 3.772, -11.948], [-4.326, 10.057, -11.892], [-4.029, 5.984, -11.563], [-0.04, 6.07, -11.257], [-4.042, 2.207, -11.045], [0.002, 1.773, -11.074], [2.004, 6.07, -9.887], [-2.096, 5.972, -9.826], [-5.922, 5.868, -9.741], [-2.04, 2.002, -9.702], [-2.061, 8.026, -8.614], [-5.986, 8.024, -8.532], [-2.015, 4.014, -8.418], [-5.972, 3.923, -8.434], [2.015, 7.974, -8.405], [-0.091, 7.976, -7.122], [-3.948, 7.995, -7.104], [0.004, 4.024, -7.061], [-7.924, 4.024, -7.038], [-4.054, 4.009, -7.013], [-0.006, 9.977, -5.661], [-4.002, 6.021, -5.644], [-3.995, 9.999, -5.663], [0.002, 2.023, -5.649], [-0.004, 6.012, -5.659], [2.001, 6.004, -4.245], [-2.001, 2.001, -4.245], [-2.001, 6.004, -4.245], [-2.001, 10.006, -4.245], [-6.004, 6.004, -4.245], [2.001, 8.005, -2.83], [-2.001, 4.002, -2.83], [-2.001, 8.005, -2.83], [-6.004, 4.002, -2.83], [-6.004, 8.005, -2.83], [-4.002, 8.005, -1.415], [0.0, 0.0, -1.415], [0.0, 4.002, -1.415], [0.0, 8.005, -1.415], [-4.002, 4.002, -1.415], [-4.002, 10.006, 0.0], [0.0, 2.001, 0.0], [0.0, 6.004, 0.0], [0.0, 10.006, 0.0], [-4.002, 6.004, 0.0], [-2.001, 6.004, 1.415], [-2.001, 10.006, 1.415], [-6.004, 6.004, 1.415], [2.001, 6.004, 1.415], [-2.001, 2.001, 1.415], [-2.001, 8.005, 2.83], [-6.004, 4.002, 2.83], [-6.004, 8.005, 2.83], [2.001, 8.005, 2.83], [-2.001, 4.002, 2.83], [0.0, 4.002, 4.245], [0.0, 8.005, 4.245], [-4.002, 4.002, 4.245], [-4.002, 8.005, 4.245], [4.002, 8.005, 4.245], [0.003, 6.014, 5.658], [0.008, 9.998, 5.676], [-3.985, 5.997, 5.647], [-3.993, 9.997, 5.653], [-0.021, 2.006, 5.644], [-6.01, 6.004, 6.994], [-1.993, 6.048, 7.081], [2.016, 6.082, 7.066], [-2.002, 9.965, 7.083], [-1.99, 1.898, 7.111], [1.967, 3.991, 8.395], [-6.045, 4.029, 8.428], [-2.002, 4.008, 8.487], [-1.962, 7.987, 8.53], [1.97, 7.976, 8.552], [-4.032, 8.026, 9.699], [-4.096, 4.09, 9.771], [0.053, 3.897, 9.838], [-0.024, -0.022, 9.837], [-4.021, 2.064, 11.111], [0.244, 5.773, 11.354], [-4.15, 6.131, 11.275], [-3.881, 9.955, 11.319], [-0.027, 1.935, 11.468], [-1.731, 7.885, 11.725], [-2.09, 4.037, 11.832], [2.204, 5.815, 12.958], [1.84, 3.408, 13.462], [-1.374, 10.57, 13.782], [3.895, 7.851, 13.762], [1.255, 9.427, 13.647], [-0.549, 2.588, 14.161], [-3.558, 9.095, 13.905], [-0.527, 5.322, 14.204], [-3.36, 6.402, 14.129], [-1.055, 7.918, 14.234], [-2.914, 3.894, 14.296], [-5.707, 5.071, 14.389], [1.306, 7.084, 14.32], [2.469, 8.471, 15.805], [-2.848, 11.114, 15.948], [-0.084, 9.853, 15.984], [-4.845, 7.117, 16.193], [0.531, 4.486, 16.394], [0.849, 1.796, 16.279], [-2.484, 8.542, 16.256], [-2.102, 5.83, 16.362], [-1.77, 3.117, 16.383], [-4.479, 4.414, 16.426], [-5.212, 9.73, 15.946], [0.195, 7.264, 16.558], [-5.878, 5.105, 18.792], [-3.846, 9.145, 18.53], [-0.436, 2.427, 18.774], [1.529, 6.431, 18.666], [-3.164, 3.805, 18.757], [-1.209, 7.766, 18.7], [3.823, 7.785, 18.363], [1.864, 3.778, 18.549], [1.203, 9.194, 18.569], [-0.815, 5.101, 18.652], [-1.497, 10.443, 18.504], [-3.515, 6.463, 18.592], [-2.858, 11.147, 20.678], [-4.837, 7.173, 20.938], [2.544, 8.44, 20.691], [0.597, 4.497, 20.875], [-0.154, 9.816, 20.741], [-2.156, 5.808, 20.86], [2.875, 5.808, 20.826], [0.879, 1.892, 21.034], [0.184, 7.154, 20.902], [-1.807, 3.111, 20.95], [-2.475, 8.489, 20.864], [-4.531, 4.44, 20.952]]}}], "notes_on_the_results": {"notes": ["in cells 1 and 2 the two interfaces together are rich in the semiconductor's anions, as the search could choose among a face's endings and add atoms; a real contact with fewer to draw on could have another barrier", "in all of its cells the two crystals have mixed, so the interface isn't abrupt: the barrier there is that of the mixed layer found, and not of the contact's own crystal and face, and the interface energy includes the heat of that reaction, as far as this thin cell and short search let it go", "the search could add or remove atoms at the chemical potentials given, as if from a reservoir, and the interface energy includes what that gained; had the two crystals been their only source, with pure elements left over, the same cells would give 0.41 J/m², or less if those elements reacted in turn"]}, "run_times": ["structure search with the learned potential PET-MAD, 3 runs (156 to 166 atoms): 452 to 888 s each on 16 vCPUs (AMD EPYC, Intel Xeon).", "r²SCAN relaxation in our DFT code, 2 runs (156 to 161 atoms): 289 to 305 s each on 16 vCPUs (AMD EPYC).", "r²SCAN single point in our DFT code (156 atoms): 560 s on 60 vCPUs (Intel Xeon).", "r²SCAN single point in our DFT code (161 atoms): 198 s on 60 vCPUs (Intel Xeon)."]}